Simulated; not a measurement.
{"formula": "K2GaAlTe4", "space_group": "I-4", "property": "refractive index and optical absorption", "method": {"name": "r²SCAN+rVV10 by independent particles, moved to HSE06's gap, without excitons, local fields, phonons or spin–orbit coupling", "program": "dft", "known_error": "In our tests on 54 crystals with direct gaps over 1.2 eV, it missed the refractive index measured below the gap by 3% on average, while Abbe numbers were about a quarter too high, and absorption near the edge was often only half the measured."}, "notes": ["If p, d or f levels of Te form a band edge, spin–orbit coupling mixes them, which can shrink the spread between polarisations.", "The onsets share the error of HSE06's gap. In our tests on 150 semiconductors to which it gave 1 to 4 eV, HSE06 missed the measured gap by 0.3 eV on average, and was up to about 1 eV too narrow in ionic ones.", "The remaining notes are on the crystal's structure and ground state.", "The gap in r²SCAN+rVV10 is typically 20 to 30% too narrow, by our tests."], "caution": "Some of these results are doubtful; see the notes after them.", "structure": {"cell": {"a": 7.858, "c": 9.098}, "sites": [["K", "2a", 0, 0, 0], ["K", "2c", 0, 0.5, 0.25], ["Ga", "2b", 0, 0, 0.5], ["Al", "2d", 0, 0.5, 0.75], ["Te", "8g", 0.1661, 0.2483, 0.6288]], "relaxed_in": "r²SCAN+rVV10", "starting_structure": "a calculated one from the Alexandria database"}, "values": {"refractive_index_at_long_wavelengths": 2.45, "electronic_permittivity": 6.02, "refractive_index_at_589_nm": 2.71, "refractive_index_at_589_nm_by_polarisation": {"across c": 2.76, "along c": 2.59}, "birefringence_at_long_wavelengths": 0.183, "birefringence_at_589_nm": 0.173, "abbe_number": null, "onset_of_direct_absorption_at_1_per_μm_eV": 2.69, "onset_above_band_gap_eV": 0.29, "onset_of_direct_absorption_at_10_per_μm_eV": 3.04, "direct_absorption_at_589_nm_per_μm": 0, "efficiency_of_an_ideal_solar_cell_0.5_μm_thick_by_direct_absorption_percent": 8.8}, "ground_state": {"method": "r²SCAN+rVV10", "program": "dft", "energy_above_hull_meV_per_atom": 50, "magnetic_order": "none"}, "notes_on_the_results": {"notes": ["Every transition is moved up by 0.32 eV, which makes the least direct gap 2.53 eV, as in HSE06. The band gap in HSE06 is 2.39 eV, and without phonons nothing is absorbed between the two.", "The transition across r²SCAN+rVV10's least direct gap, at Γ, is allowed: its Kane energy 2|p|²/m is 1.99 eV, as a mean over polarisations (0.00 across c and 6.0 along c).", "Some polarisation reaches 1 per μm at 2.56 eV, and at 2.73 eV all of them do, a spread of 0.16 eV. By axis, it is first reached at 2.73 eV across c and 2.56 eV along c.", "Up to 10 eV, the mean ε₂, smoothed by 0.1 eV, has a peak of 9.7 at 4.9 eV.", "The mean index rises by 0.2900 from 656 to 486 nm, for an Abbe number of 5.9, which doesn't count, since the crystal absorbs at or near those wavelengths.", "Sunlight (AM1.5G) offers 7.6 mA/cm² above the band gap of 2.39 eV, of which a film 500 nm thick on a mirror, with no reflection at its front, absorbs 4.6 by direct transitions. With only the radiative loss of a perfect absorber with that gap, a film's efficiency would be 8.8%.", "Spin–orbit coupling, which is left out, narrows the least direct gap by 0.13 eV, and may move the onsets by as much."]}, "run_times": {"this_property": ["HSE06 single point (8 atoms, 32 k-points): 23 s on 16 vCPUs (Intel Xeon).", "r²SCAN+rVV10 single point with independent-particle optics (8 atoms, 4×4×4 k-mesh, 98 bands, k·p interpolation between the k-points): 30 s on 4 vCPUs (AMD EPYC).", "r²SCAN+rVV10 single point with independent-particle optics (8 atoms, 4×4×4 k-mesh, 1 k-point for the optics, 17 empty bands): 17 s on 4 vCPUs (AMD EPYC).", "Together these used 9.3 vCPU-minutes."]}}